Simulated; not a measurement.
{"formula": "Sc4CS", "space_group": "C2/m", "property": "magnetic ground state among collinear orders", "method": {"name": "r²SCAN", "program": "dft", "known_error": "On metals with no moment on V to Ni or in an f shell in our tests, it told rightly whether a magnet has a net moment or is an antiferromagnet in 4 of 7, gave moments to 7 of 18 that have no magnetic order, and made weak magnets' moments several times too large. Its competing phases and elements may have used any of our builds. Put on one zero, their energies agreed within 0.13 meV per atom in nine of ten, but about one magnetic run in fifty ended in another state."}, "notes": ["The moments are spins alone, and a site's is that within a sphere whose radius is about 0.4 of its atom's shortest bond.", "A label such as Sc1 counts that element's sites, in the structure's order."], "caution": "Some of these results are doubtful; see the notes after them.", "structure": {"cell": {"a": 12.629, "b": 3.44, "c": 6.09, "beta": 117.47}, "sites": [["Sc", "4i", 0.1216, 0, 0.8169], ["Sc", "4i", 0.3846, 0, 0.7482], ["C", "2a", 0, 0, 0], ["S", "2d", 0, 0.5, 0.5]], "relaxed_in": "r²SCAN", "starting_structure": "a calculated one from the Alexandria database"}, "values": {"magnetic_order": "antiferromagnetic", "kind_of_order_is_decided_in_this_method": true, "net_moment_μB_per_formula_unit": 0.0, "site_moments_μB": {"Sc1": [0.12, -0.12], "Sc2": [0.1, -0.1]}, "list_of_orders": [{"order": "the ground state's order", "energy_meV_per_magnetic_atom": -24}, {"order": "parallel spins", "energy_meV_per_magnetic_atom": 0}, {"order": "no moments", "energy_meV_per_magnetic_atom": 7.7}]}, "ground_state": {"method": "r²SCAN", "program": "dft", "energy_above_hull_meV_per_atom": 65}, "notes_on_the_results": {"notes": ["By their coarse meshes of k-points, the list's energies can be several meV off.", "Another structure of this formula, one from Alexandria in space group Imma, lies 14 meV per atom below the crystal.", "Spins are opposed in all of the Sc2–Sc2 pairs at 3.11 Å and in none of the Sc1–Sc2 pairs at 3.19 Å. The spins form alternating (100) layers, 2.7 to 2.9 Å apart. The pairs that S bridges at over 140° are Sc–S–Sc at 5.02 Å (180°) and 5.08 Å (180°), all opposed. Only some starts reach its moments, and DFT often gives such a metal moments that the real one lacks, so this one's may not be real.", "This is the lowest state found from seven collinear starts. The list's distances and energies, per Sc, are from rougher runs with fewer k-points, on the structure relaxed from parallel spins. With the two compared states relaxed and with the full k-points, this state lies 27 meV per Sc below parallel spins. The list leaves out further states, from −3.5 up."]}}